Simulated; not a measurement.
{"formula": "Zr6ZnAl", "space_group": "P4/mmm", "property": "electric field gradients and quadrupole couplings", "method": {"name": "r²SCAN", "program": "dft", "known_error": "In our tests on 74 crystals, 83 quadrupole couplings of various elements lay typically 10% from the measured ones, and within 25% four times in five, though small ones can be far off."}, "notes": ["The gradients are for atoms at rest. Vzz is the tensor's principal value of largest size. A coupling is the size of eQVzz/h, for the isotope's tabulated quadrupole moment Q (Stone, IAEA, INDC(NDS)-0833, 2021). A site's number counts its element's sites in the structure's order."], "caution": "Some of these results are doubtful; see the notes after them.", "structure": {"cell": {"a": 4.363, "c": 8.713}, "sites": [["Zr", "1a", 0, 0, 0], ["Zr", "1b", 0, 0, 0.5], ["Zr", "4i", 0, 0.5, 0.2493], ["Zn", "1c", 0.5, 0.5, 0], ["Al", "1d", 0.5, 0.5, 0.5]], "relaxed_in": "r²SCAN", "starting_structure": "a guess, made by putting other elements into a known structure and scaling its cell"}, "values": {"sites": {"Zr1": {"Vzz_1e21_V_per_m2": 3.76, "asymmetry": 0.0, "isotope": "91Zr", "quadrupole_coupling_size_MHz": 16.0, "highest_NQR_line_MHz": 4.8}, "Zr2": {"Vzz_1e21_V_per_m2": 1.94, "asymmetry": 0.0, "isotope": "91Zr", "quadrupole_coupling_size_MHz": 8.26, "highest_NQR_line_MHz": 2.48}, "Zr3": {"Vzz_1e21_V_per_m2": 2.88, "asymmetry": 0.04, "isotope": "91Zr", "quadrupole_coupling_size_MHz": 12.3, "highest_NQR_line_MHz": 3.68}, "Zn": {"Vzz_1e21_V_per_m2": 0.33, "asymmetry": 0.0, "isotope": "67Zn", "quadrupole_coupling_size_MHz": 0.972, "highest_NQR_line_MHz": 0.292}, "Al": {"Vzz_1e21_V_per_m2": -0.08, "asymmetry": 0.0, "Vzz_axis": "along c", "isotope": "27Al", "quadrupole_coupling_size_MHz": 0.292, "highest_NQR_line_MHz": 0.088}}}, "ground_state": {"method": "r²SCAN", "program": "dft", "energy_above_hull_meV_per_atom": 11, "magnetic_order": "none"}, "notes_on_the_results": {"notes": ["By Löwdin's projections, Al's p orbital along the axis of Vzz holds 0.91 electrons, and the two across it 0.87 each on average. These counts move charge from anions to cations, so they compare only between sites with like neighbours, and to about 0.03 electron. In our tests an imbalance of under 0.2 electron followed the gradient poorly.", "At Zr1, Zr2, Zr3 and Zn, a coarser mesh of k-points may change the gradient by up to a quarter, or by 0.04 × 10²¹ V/m² where it is small."]}, "run_times": {"this_property": ["r²SCAN single point with electric field gradients (8 atoms, 2,366 k-points): 10 s on 16 vCPUs (AMD EPYC).", "r²SCAN single point with electric field gradients (8 atoms, 1,152 k-points): 23 s on 4 vCPUs (AMD EPYC).", "r²SCAN single point (8 atoms, 512 k-points): 17 s on 4 vCPUs (AMD EPYC).", "Together these used 5.3 vCPU-minutes."]}}